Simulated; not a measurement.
{"material": "amorphous As₃₅Se₄₅S₂₀", "family": "selector and phase-change alloys", "design": {"base": "Se", "second": "As", "second_percent": 35, "third": "S", "third_percent": 20, "fourth": null, "fourth_percent": 0}, "nominal_atomic_percent": {"As": 35.0, "S": 20.0, "Se": 45.0}, "method": "A learned potential (a NEP) cooled 6 melts of about 100 atoms (starting temperature 1200 K) at 0.7 K/ps, under 0.3 GPa, and another, PET-MAD, annealed them. r²SCAN+rVV10 then relaxed each glass's atoms and volume at 0 K. The melts were cooled under a load, which was chosen to bring six trial glasses near their measured densities. So fast a quench leaves more disorder than a real glass has, and the composition may really crystallise or unmix. VASP then calculated the cells in r²SCAN+rVV10 at one k-point, without spin. A cell counts as relaxed if no force is over 0.15 eV/Å. A learned potential proposes how the ions follow a strain or a field, and directions in which it slides are pinned. That can leave one cell's modulus a fifth too high. The moduli are Voigt's averages, an upper bound. Neighbours are counted within 0.4 Å of the sum of their covalent radii but not across four-membered rings, and their means are over the atoms. The mean bond length averages each kind of bond's median. The formation energy is from the elements' crystals and molecules, whose runs had their own cutoff and k-meshes, with no correction. The electrons' responses are plain r²SCAN's. The spectrum is of independent electrons on a finer mesh, with the empty bands raised by HSE06's shift. Tauc's line is fitted where α is 100,000 to 400,000 per cm. The index is at 1550 nm, from that spectrum alone. The index leaves out the defects' absorption, below the Tauc gap or under 0.25 eV in r²SCAN. A nearly gapless cell's index can be a fifth from the others'.", "check_against_measurements": {"summary": "Against measurements on chalcogenide films and glasses, this method's mean error, and its root-mean-square error in a change, were: density 3% low and 4% (32 cases, and 1 with no value); Young's modulus 14% low and 20% (32 cases); index 7% high and 11% (18 cases); dielectric constant κ 4% high and 24% (8 cases, and 2 with no value); Tauc gap 22% low and 29% (27 cases). Over amorphous materials of all sorts, they were 1% high and 2% for 50 bond lengths, and 1% high and 13% for 53 coordination numbers. Between like materials the Tauc gap did no better than predicting no change. There were too few cases to judge dielectric constant κ. No formation energy or thermal conductivity was compared.", "properties": {"density": {"bar": "met", "least_change_taken_as_resolved": "10%"}, "Young's modulus": {"bar": "missed, with an error in a change of 20%, against a bar of 13% and 44% for predicting no change", "least_change_taken_as_resolved": "22%"}, "refractive index": {"bar": "missed, with an error in a change of 11%, against a bar of 3.5% and 22% for predicting no change", "least_change_taken_as_resolved": "13%"}, "mean bond length": {"bar": "missed, with an error in a change of 2.7% among films, against a bar of 2% and 22% for predicting no change", "least_change_taken_as_resolved": "4%"}, "mean coordination number": {"bar": "missed, with an error in a change of 13% (15% among films), against a bar of 10% and 69% for predicting no change", "least_change_taken_as_resolved": "17%"}}, "failed": {"Tauc gap, between like materials": "an error in a change of 29%, against a bar of 9% and 24% for predicting no change"}}, "remarks": ["Tauc's line is fitted to the cells' mean r²SCAN spectrum of independent electrons, raised by that much, where α is 100,000 to 400,000 cm⁻¹."], "density_g_per_cm3": {"mean": 3.954, "standard_error": 0.041, "cells": 6}, "youngs_modulus_gpa": {"mean": 14.064, "standard_error": 1.042, "cells": 6}, "refractive_index": {"mean": 2.698, "standard_error": 0.04, "cells": 4}, "static_dielectric_constant": {"mean": 10.819, "standard_error": 0.602, "cells": 4}, "tauc_gap_ev": {"mean": 1.678, "standard_error": 0.044, "cells": 4}, "mean_coordination": {"mean": 2.357, "standard_error": 0.004, "cells": 6}, "mean_bond_length_angstrom": {"mean": 2.372, "standard_error": 0.002, "cells": 6}, "formation_energy_ev_per_atom": {"mean": -0.027, "standard_error": 0.005, "cells": 6}, "reuss_lower_bound_on_youngs_modulus_gpa": 12.398, "neighbours": {"As": {"As": {"number": 0.029, "median_distance_angstrom": 2.565}, "S": {"number": 0.933, "median_distance_angstrom": 2.281}, "Se": {"number": 2.052, "median_distance_angstrom": 2.43}}, "S": {"As": {"number": 1.633, "median_distance_angstrom": 2.281}, "S": {"number": 0.133, "median_distance_angstrom": 2.038}, "Se": {"number": 0.208, "median_distance_angstrom": 2.203}}, "Se": {"As": {"number": 1.596, "median_distance_angstrom": 2.43}, "S": {"number": 0.093, "median_distance_angstrom": 2.203}, "Se": {"number": 0.326, "median_distance_angstrom": 2.352}}}, "spectrum": {"note": "Near and below the gap it includes the defect states that so fast a quench leaves.", "photon_energy_ev": [0.7, 1.2, 1.7, 2.2, 2.7, 3.2, 3.7, 4.2, 4.7], "epsilon_2": [0.0, 0.526, 0.737, 1.878, 4.283, 6.809, 8.356, 8.887, 8.709]}, "notes_on_the_results": {"remarks": ["HSE06's highest filled and lowest empty levels at Γ, which may be a defect's, lie 0.94, 1.33, 2.03, 0.93 eV apart in the cells. It puts the six levels on each side of the gap 0.54 eV further apart, on average, than r²SCAN does.", "The cells' own indices are 2.633, 2.689, 2.657, 2.811, and those cells' mean density is 3.933 g/cm³."]}, "run_times": ["melt and quench on a learned NEP in LAMMPS, and an anneal on PET-MAD-S 1.6, 6 runs (98 to 102 atoms): 1,254 to 1,806 s each on 4 vCPUs (AMD EPYC).", "r²SCAN+rVV10 relaxation in VASP, 6 runs (98 to 102 atoms): 497 to 2,151 s each on 16 vCPUs (AMD EPYC).", "r²SCAN response to a field in VASP, 4 runs (98 to 102 atoms): 1,956 to 2,791 s each on 16 vCPUs (AMD EPYC).", "r²SCAN+rVV10 force constants in VASP, 4 runs (98 to 102 atoms): 728 to 1,399 s each on 16 vCPUs (AMD EPYC).", "r²SCAN+rVV10 elastic constants in VASP, 6 runs (98 to 102 atoms): 788 to 1,705 s each on 16 vCPUs (AMD EPYC, Intel Xeon).", "HSE06 levels in VASP, 4 runs (98 to 102 atoms): 197 to 268 s each on 16 vCPUs (AMD EPYC).", "r²SCAN optical spectrum in VASP, 4 runs (98 to 102 atoms): 378 to 904 s each on 16 vCPUs (AMD EPYC, Intel Xeon)."]}